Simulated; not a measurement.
{"formula": "C12H28N2O4Pd", "space_group": "P-1", "property": "relaxed structure and formation energy", "method": {"name": "r²SCAN+rVV10", "program": "dft", "known_error": "On molecular and organic crystals with hydrogen in our tests, none with a Hubbard U, it put 14 formation energies 0.1 eV per atom below their measured enthalpies, and made volumes 5% too small, on average. Its competing phases and elements may have used any of our builds. Put on one zero, their energies agreed within 0.13 meV per atom in nine of ten, but about one magnetic run in fifty ended in another state."}, "notes": ["The hull is built from a list of measured and predicted phases of these elements, in the same method. Most of those were relaxed by a learned potential and then loosely by DFT, which in a few left the potential's cell as it was.", "In our tests the cohesive energies of 22 transition metals missed by 0.4 eV per atom on average, and a compound carries its elements' errors in proportion.", "The formation energy leaves out zero-point energy, which matters with so much hydrogen, and in our tests those of compounds rich in N–H bonds lay 0.06 to 0.19 eV per atom below their measured enthalpies.", "The cohesive energy is relative to free atoms, and not to free molecules.", "An organic compound can lie far above the hull and still keep, since its bonds change only over high barriers.", "The groups are judged by their atoms' distances, and leave out bonds to metals.", "A label such as H1 counts that element's sites, in the structure's order.", "The formation energy is relative to N₂ molecules, H₂ molecules, fcc Pd (ferromagnetic in r²SCAN+rVV10, unlike the real metal; the moments lower that metal by about 10 meV per Pd atom), graphite and O₂ molecules.", "Our list of phases has no other structure of this formula, so none was compared.", "In a crystal of molecules, the gap in r²SCAN+rVV10 was typically 35 to 45% narrower than by G₀W₀ in our tests."], "values": {"formation_energy_eV_per_atom": -0.338, "energy_above_hull_meV_per_atom": 95, "cohesive_energy_eV_per_atom": 4.24, "band_gap_eV": 3.21, "gap_is_direct": false, "least_direct_gap_eV": 3.24, "density_g_per_cm3": 1.54, "volume_Å3_per_atom": 8.5, "magnetic_order": "none", "covalent_groups_of_non_metals_per_formula_unit": {"C4H11N": 2, "C2H3O2": 2}, "dimensions_of_bonding": 0, "is_polar": false, "nearest_neighbours_Å": {"N–H": 1.03, "H–C": 1.09, "C–O": 1.24, "Pd–O": 2.02}, "neighbours": {"N": "1 H at 1.03 Å, 2 C at 1.47 and 1.48 Å (C–N–C 111°) and 1 Pd at 2.07 Å", "H1, H2, H4, H5, H6, H7, H8, H9, H10, H11, H12, H13 and H14": "1 C at 1.09 Å", "H3": "1 N at 1.03 Å, facing 1 O at 1.79 Å (N–H···O 155°)", "Pd": "2 O at 2.02 Å and 2 N at 2.07 Å [PdO₂N₂ square, angles 84 to 96°]", "C1 and C5": "2 H at 1.09 Å (109° apart), 1 N at 1.47 to 1.48 Å and 1 C at 1.51 Å (N–C–C 111 to 112°)", "C2": "2 O at 1.24 and 1.29 Å (126° apart) and 1 C at 1.51 Å", "C3, C4 and C6": "3 H at 1.09 Å and 1 C at 1.51 Å", "O1": "1 C at 1.24 Å", "O2": "1 C at 1.29 Å and 1 Pd at 2.02 Å (C–O–Pd 129°)"}, "lowest_mixture_of_other_formulas": [{"formula": "CH4", "space_group": "I-43m", "share_of_atoms": 0.372, "formation_energy_eV_per_atom": -0.258, "structure_is_from": "the Materials Project"}, {"formula": "NH3·H2O", "space_group": "Pbca", "share_of_atoms": 0.298, "formation_energy_eV_per_atom": -0.675}, {"formula": "C", "share_of_atoms": 0.181}, {"formula": "H2O", "space_group": "R-3", "share_of_atoms": 0.128, "formation_energy_eV_per_atom": -1.067, "structure_is_from": "the Materials Project"}, {"formula": "Pd", "share_of_atoms": 0.021}], "energy_above_that_mixture_meV_per_atom": 95}, "measured": ["The calculation began from the structure of COD 2005438 (Kravtsova et al., Acta Crystallographica C, 1996, doi:10.1107/S0108270196005732).", "Measured: volume 9.41 Å³/atom (293 K, diffraction)."], "structure": {"cell": {"a": 6.75, "b": 7.956, "c": 8.272, "alpha": 65.97, "beta": 84.53, "gamma": 80.13}, "sites": [["N", "2i", 0.0754, 0.2669, 0.8866], ["H", "2i", 0.036, 0.5173, 0.6661], ["H", "2i", 0.0513, 0.3145, 0.6223], ["H", "2i", 0.0107, 0.3225, 0.9754], ["H", "2i", 0.1449, 0.8676, 0.4684], ["H", "2i", 0.2974, 0.0184, 0.4884], ["H", "2i", 0.3268, 0.4055, 0.8071], ["H", "2i", 0.2894, 0.7364, 0.2391], ["H", "2i", 0.3034, 0.543, 0.1826], ["H", "2i", 0.3014, 0.51, 0.4081], ["H", "2i", 0.3141, 0.2699, 0.1349], ["H", "2i", 0.3609, 0.1802, 0.804], ["H", "2i", 0.3415, 0.0429, 0.1398], ["H", "2i", 0.3859, 0.775, 0.5574], ["H", "2i", 0.5413, 0.1761, 0.0568], ["Pd", "1a", 0, 0, 0], ["C", "2i", 0.0125, 0.6196, 0.2879], ["C", "2i", 0.1641, 0.8393, 0.7345], ["C", "2i", 0.2399, 0.6011, 0.2786], ["C", "2i", 0.2552, 0.8795, 0.5505], ["C", "2i", 0.2953, 0.2627, 0.8792], ["C", "2i", 0.3782, 0.1831, 0.0635], ["O", "2i", 0.1378, 0.6784, 0.8329], ["O", "2i", 0.1191, 0.9838, 0.772]], "relaxed_in": "r²SCAN+rVV10", "before_relaxation": {"source": "a measured one from the Crystallography Open Database", "space_group": "P-1", "cell": {"a": 7.173, "b": 8.089, "c": 8.48, "alpha": 65.76, "beta": 88.7, "gamma": 80.8}, "sites": [["N", "2i", 0.063, 0.2633, 0.8915], ["H", "2i", 0.0038, 0.4903, 0.687], ["H", "2i", 0.0142, 0.3216, 0.6492], ["H", "2i", 0.0285, 0.3, 0.9509], ["H", "2i", 0.1883, 0.8853, 0.5034], ["H", "2i", 0.2692, 0.0024, 0.525], ["H", "2i", 0.2835, 0.3864, 0.8343], ["H", "2i", 0.2834, 0.7186, 0.2421], ["H", "2i", 0.289, 0.5537, 0.2036], ["H", "2i", 0.299, 0.5232, 0.3914], ["H", "2i", 0.3012, 0.2426, 0.1353], ["H", "2i", 0.3104, 0.1987, 0.8276], ["H", "2i", 0.3379, 0.0555, 0.1299], ["H", "2i", 0.3808, 0.8434, 0.6029], ["H", "2i", 0.4815, 0.1951, 0.0691], ["Pd", "1a", 0, 0, 0], ["C", "2i", 0.0319, 0.6228, 0.28], ["C", "2i", 0.1558, 0.8457, 0.7484], ["C", "2i", 0.2416, 0.6035, 0.2766], ["C", "2i", 0.257, 0.8844, 0.5829], ["C", "2i", 0.2682, 0.2655, 0.8895], ["C", "2i", 0.3588, 0.182, 0.0682], ["O", "2i", 0.1148, 0.6943, 0.8288], ["O", "2i", 0.1215, 0.9807, 0.791]]}}, "notes_on_the_results": {"notes": ["DFT reaches this structure both by itself and after a learned potential has taken the relaxation's first steps. No distortion of lower symmetry was looked for, except any that an order of spins or orbitals brings, so the crystal may be unstable against one.", "Its volume ends 10% smaller than in the measured structure from which it began. The calculation leaves out thermal and zero-point expansion.", "The strongest bonds, judged by their lengths, form separate PdC₁₂O₄N₂H₂₈ groups, and the shortest contact between those is H–H at 2.29 Å. Between atoms other than H it is C–O at 3.17 Å.", "No moments survive from a start with parallel spins.", "The band gap is indirect, from the zone-boundary point k = (0.5, 0.5, 0) to the zone-boundary point k = (0, 0, 0.5). The least direct gap lies at the zone-boundary point k = (0.5, 0, 0.5). Here k is in the reciprocal axes of the conventional cell."]}, "run_times": {"relaxation_and_ground_state": ["The learned potential PET-MAD, first guess at the structure, which DFT may not use (47 atoms): 19 s on 4 vCPUs (Intel Xeon).", "r²SCAN+rVV10 single point, 2 runs (47 atoms, spin-polarised): 8 s (24 k-points) and 11 s (36 k-points) on 16 vCPUs (AMD EPYC).", "r²SCAN+rVV10 relaxation, 5 runs (47 atoms): from 10 s (30 k-points, 2 steps) to 34 s (36 k-points, 16 steps) on 16 vCPUs (AMD EPYC), summing to 1.7 min.", "r²SCAN+rVV10 single point with band energies, 2 runs (47 atoms, 30 k-points): 13 s (bands at 114 k-points) and 14 s (bands at 68 k-points) on 16 vCPUs (AMD EPYC).", "Together these used 40 vCPU-minutes."]}}